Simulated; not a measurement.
{"formula": "K3VO3S", "space_group": "P2_1/m", "property": "point defect", "of": {"defect": "interstitial H"}, "method": {"name": "r²SCAN supercell at one k-point, searched from several starting structures in PBEsol, corrected for its size, and set against HSE06's band edges", "program": "VASP 6.6.1, with our DFT code for the band edges and the permittivity, and pydefect 0.10.1 for the correction"}, "notes": ["Charges from +1 to −1 were calculated, in a supercell of 64 atoms whose images lie 11.3 Å apart. There, at one mean-value k-point, away from Γ, VASP relaxed 13 defect structures with PBEsol, and then, with r²SCAN, the best at each charge that the defect held. A relaxation stops, often at its first step in the second functional, once it is predicted to gain under 4 meV more in the first or 8 meV in the second, and that gain is counted. One that runs out of steps may have up to 50 meV left. The size correction (after Kumagai and Oba) uses a static permittivity of 5.9 to 7.6 by axis.", "The remaining notes are on the crystal's structure and ground state.", "In a chromate or an alkali metal's vanadate, the gap in r²SCAN can be too wide, as four were by 15 to 23% in our tests."], "values": {"host_band_gap_eV": 4.34, "stable_charges": [1, 0, -1], "transition_levels": [{"charges": "+1/0", "above_valence_band_eV": 2.64, "below_conduction_band_eV": 1.7}, {"charges": "0/-1", "above_valence_band_eV": 3.83, "below_conduction_band_eV": 0.51}], "formation_energy_with_fermi_level_at_valence_band_top_eV": {"+1": -1.11, "0": 1.53, "-1": 5.36}, "formation_energy_with_fermi_level_in_mid_gap_eV": 1.06, "growth_for_these_energies": {"favours_the_defect": "most", "chemical_potentials_from_elements_at_0_K_eV": {"H": -0.71}, "in_equilibrium_with": ["H₂ gas at 1000 K and 1 bar"]}, "unpaired_electrons": {"+1": 0, "0": 1, "-1": 0}, "capture_of_a_carrier": {"charge_before": 0, "captures": "hole", "zero_phonon_line_eV": 2.64, "relaxation_energy_eV": 0.99, "mean_phonon_energy_meV": 69, "huang_rhys_factor": 14.2, "classical_barrier_to_nonradiative_capture_eV": 0.69, "emission_peak_if_radiative_eV": 1.66, "emission_width_at_300_K_eV": 0.66}}, "structure": {"cell": {"a": 6.595, "b": 5.872, "c": 8.77, "beta": 103.12}, "sites": [["K", "2e", 0.1865, 0.25, 0.0313], ["K", "2e", 0.2551, 0.25, 0.4996], ["K", "2e", 0.7194, 0.25, 0.223], ["V", "2e", 0.8019, 0.25, 0.709], ["O", "2e", 0.6891, 0.25, 0.5157], ["O", "4f", 0.0485, 0.5161, 0.2425], ["S", "2e", 0.5556, 0.25, 0.8475]], "relaxed_in": "r²SCAN", "starting_structure": "a calculated one from the Materials Project"}, "ground_state": {"method": "r²SCAN", "program": "our DFT code", "energy_above_hull_meV_per_atom": 0, "magnetic_order": "none"}, "notes_on_the_results": {"notes": ["Aligned by the mean electrostatic potential, HSE06's valence-band top lies 0.43 eV below r²SCAN's, and its conduction-band bottom 0.52 eV above r²SCAN's, whose gap is 3.39 eV with the supercell's settings. Unless it is said below, a deep level stays put while those edges move, so its depth changes by that edge's shift.", "At a charge of +1, it has 1 O at 1.06 Å. At a charge of 0, with one unpaired electron and 87% of the atoms' spin on one V, it has 1 O at 0.99 Å. At a charge of −1, it has 1 V at 1.80 Å and 2 K at 2.47 to 2.67 Å.", "At a charge of 0 the defect can capture a hole from the valence-band top, which frees 2.64 eV. The atoms then move, by 3.1 amu^½ Å in mass-weighted distance, and give 0.99 eV to phonons, so the emission peaks at 1.66 eV. Of that relaxation, 0.31 eV is the correction for the cell's size, mostly for the ions' polarisation beyond it. The motion and its forces are only those within the cell. By the forces that set off that motion, the phonons' mean energy is 69 meV, and so the Huang–Rhys factor is 14. That makes the band 0.62 eV wide at half its height in the cold, and 0.66 eV at 300 K. The two states' parabolas cross 0.69 eV up, which is the classical barrier to capture without light. Any error in HSE06's gap passes into these energies. Stiff modes rule the phonons' mean energy, so the Huang–Rhys factor is a lower bound. The hole is taken from its band's edge, though by this method it first traps itself in this crystal, by 0.51 eV, which would lower the zero-phonon line by as much. In our tests in GaN, this method's emission peaks were 0.15 to 0.9 eV too low.", "H₂ is taken as no richer than at 1000 K and 1 bar, and all else is at 0 K. Steam and hydrogen's other gaseous compounds are counted only as solids at 0 K, so in a crystal that hydrogen reduces easily the true formation energy is higher. With the Fermi level less than 1.11 eV above the valence-band top its energy is below zero, so it would form until it had pushed the Fermi level back.", "The level (0/−1) lies inside r²SCAN's own conduction band, and would leave the gap if it moved with that edge to HSE06's. By this method, the last electron at a charge of −1 is bound hardly more deeply, if at all, than one that traps itself in the perfect crystal, which gains 0.75 eV with its self-interaction avoided. So it may belong or pass to the host, and that charge may not be stable. Only its likeliest places were calculated, so a lower one may have been missed. Only the nearest neighbours are listed, so longer bonds may be left out. In such a compound of V, HSE06's gap may be too wide as well as too narrow, and the levels' depths err with it. The edges' error also passes into the formation energies of charged states, and of those with a shallow or localised carrier."], "on_the_method": {"known_error": "This sort of defect wasn't checked systematically, but donors' levels deeper than 0.1 eV were 0.4 eV from measured ones on average, and anion vacancies' 0.6 eV; formation energies were 0.5 eV off for Schottky and Frenkel pairs, nearly all in halides, and a like calculation of neutral oxygen vacancies was 0.8 eV off."}}, "run_times": {"this_property": ["Our DFT code, r²SCAN single point (16 atoms, 36 k-points): 10 s on 4 vCPUs (Intel Xeon).", "Our DFT code, HSE06 single point with band energies (16 atoms, 18 k-points, bands at 3 k-points): 74 s on 16 vCPUs (AMD EPYC).", "Our DFT code, r²SCAN single point with band energies (16 atoms, 75 k-points, bands at 4 k-points): 15 s on 4 vCPUs (Intel Xeon).", "Our DFT code, r²SCAN DFPT Γ-point phonons, permittivity and Born charges with their ground state (16 atoms, 36 k-points, further k-points of its own for the field's response): 24 s on 16 vCPUs (AMD EPYC).", "pydefect, finite-size charge corrections, 15 runs: 2 to 3 s each on 4 vCPUs (Intel Xeon), summing to 31 s.", "Its runs, timed or not, include those on the perfect crystal, and any on an element, but not those behind its hull of competing phases."]}}